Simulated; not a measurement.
{"series": "O (between the sites) paired with another guest in CuAl₂", "what_changes": "the other guest", "about": "These values are gathered from the members' own records, and the series may have further members that aren't given here. A pair of members is compared in the methods that have both. The methods disagree on it if two put it in opposite orders, each by more than any stated margin, and it's otherwise too close to tell if one is within that margin. Signs are counted likewise. A percentage is null where the mean size is within the margin. Agreement between methods doesn't show that they're right.", "quantities": [{"quantity": "the greatest binding energy among the forms calculated, positive where the two attract, in eV", "methods_and_checks": ["Plane-wave PAW DFT in VASP 6.6.1, at 0 K and with no zero-point energy, in one periodic supercell of the ideal crystal. The learned potential PET-MAD proposed starts, and r²SCAN relaxed them. PBEsol and RPBE are single points on those structures, scaled to each one's own volume, and might themselves prefer others. All three share r²SCAN's corrections for a denser k-mesh and for elastic images. Against five measured pairs of substitutional metals in Cu and Ag, r²SCAN's mean error is 0.03 eV (29%), and it missed our mark on their differences, so close members may be out of order. It binds six measured pairs with interstitial guests in Nb and Ta 8 to 80% too weakly, which met our mark for two interstitials, and missed it for an interstitial with a substitutional guest. Compounds haven't been checked. In three tests in Al and Cu, a larger cell moved r²SCAN's values by 0.001 to 0.08 eV (2 to 60%)."], "members": [{"member": "C (between the sites)", "note": "r²SCAN's are 3.50 Å apart. Its own record lists doubts.", "r²SCAN": 0.12, "PBEsol": 0.135, "RPBE": 0.086}, {"member": "Cl (off-centre in a vacancy of Al)", "note": "r²SCAN's are 2.93 Å apart. Its own record lists doubts.", "r²SCAN": 0.299, "PBEsol": 0.388, "RPBE": 0.323}, {"member": "Co (in place of Cu)", "note": "r²SCAN's are 3.80 Å apart. Its own record lists doubts.", "r²SCAN": 0.065, "PBEsol": 0.067, "RPBE": 0.062}, {"member": "F (between the sites)", "note": "r²SCAN's are 2.94 Å apart. Its own record lists doubts.", "r²SCAN": 0.326, "PBEsol": 0.288, "RPBE": 0.275}, {"member": "H (between the sites)", "note": "r²SCAN's are 2.90 Å apart.", "r²SCAN": 0.114, "PBEsol": 0.085, "RPBE": 0.051}, {"member": "Mn (in place of Cu)", "note": "r²SCAN's are 3.84 Å apart. Its own record lists doubts.", "r²SCAN": 0.076, "PBEsol": 0.105, "RPBE": 0.083}, {"member": "Mo (in place of Al)", "note": "r²SCAN's are 3.68 Å apart. Its own record lists doubts.", "r²SCAN": 0.259, "PBEsol": 0.192, "RPBE": 0.218}, {"member": "N (between the sites)", "note": "r²SCAN's are 2.65 Å apart.", "r²SCAN": 0.15, "PBEsol": 0.18, "RPBE": 0.196}, {"member": "O (between the sites)", "note": "r²SCAN's are 2.59 Å apart. Its own record lists doubts.", "r²SCAN": 0.378, "PBEsol": 0.394, "RPBE": 0.382}, {"member": "Ru (in place of Cu)", "note": "r²SCAN's are 3.82 Å apart. Its own record lists doubts.", "r²SCAN": 0.124, "PBEsol": 0.122, "RPBE": 0.123}, {"member": "S (between the sites)", "note": "r²SCAN's are 2.84 Å apart. Its own record lists doubts.", "r²SCAN": 0.013, "PBEsol": 0.082, "RPBE": 0.099}, {"member": "Si (in place of Cu)", "note": "r²SCAN's are 3.09 Å apart. Its own record lists doubts.", "r²SCAN": 0.007, "PBEsol": -0.001, "RPBE": -0.004}, {"member": "Ti (in place of Al)", "note": "r²SCAN's are 3.68 Å apart. Its own record lists doubts.", "r²SCAN": 0.09, "PBEsol": 0.044, "RPBE": 0.092}, {"member": "W (in place of Al)", "note": "r²SCAN's are 3.59 Å apart. Its own record lists doubts.", "r²SCAN": 0.212, "PBEsol": 0.164, "RPBE": 0.186}], "agreement": {"margin": 0.02, "all methods": {"on_each_member's_sign": {"agree": 12, "disagree": 0, "too_close_to_tell": 2}, "on_each_pair's_order": {"agree": 69, "disagree": 7, "too_close_to_tell": 15}}, "PBEsol against r²SCAN": {"on_each_member's_sign": {"agree": 12, "disagree": 0, "too_close_to_tell": 2}, "on_each_pair's_order": {"agree": 74, "disagree": 3, "too_close_to_tell": 14}, "mean_difference": 0.000857, "mean_absolute_difference_as_percent_of_the_mean_size": 21.9, "mean_absolute_difference_in_changes_between_members_as_percent_of_their_mean_size": 38.5}, "RPBE against r²SCAN": {"on_each_member's_sign": {"agree": 12, "disagree": 0, "too_close_to_tell": 2}, "on_each_pair's_order": {"agree": 73, "disagree": 5, "too_close_to_tell": 13}, "mean_difference": -0.00436, "mean_absolute_difference_as_percent_of_the_mean_size": 17.9, "mean_absolute_difference_in_changes_between_members_as_percent_of_their_mean_size": 32.9}}}, {"quantity": "the binding energy of the closest form calculated (r²SCAN's lowest of any within 0.15 Å of the least distance), positive where the two attract, in eV", "methods_and_checks": ["Plane-wave PAW DFT in VASP 6.6.1, at 0 K and with no zero-point energy, in one periodic supercell of the ideal crystal. The learned potential PET-MAD proposed starts, and r²SCAN relaxed them. PBEsol and RPBE are single points on those structures, scaled to each one's own volume, and might themselves prefer others. All three share r²SCAN's corrections for a denser k-mesh and for elastic images. Against five measured pairs of substitutional metals in Cu and Ag, r²SCAN's mean error is 0.03 eV (29%), and it missed our mark on their differences, so close members may be out of order. It binds six measured pairs with interstitial guests in Nb and Ta 8 to 80% too weakly, which met our mark for two interstitials, and missed it for an interstitial with a substitutional guest. Compounds haven't been checked. In three tests in Al and Cu, a larger cell moved r²SCAN's values by 0.001 to 0.08 eV (2 to 60%)."], "members": [{"member": "C (between the sites)", "note": "r²SCAN's are 2.75 Å apart. Its own record lists doubts.", "r²SCAN": -0.059, "PBEsol": -0.019, "RPBE": 0.018}, {"member": "Cl (off-centre in a vacancy of Al)", "note": "r²SCAN's are 2.93 Å apart. Its own record lists doubts.", "r²SCAN": 0.299, "PBEsol": 0.388, "RPBE": 0.323}, {"member": "Co (in place of Cu)", "note": "r²SCAN's are 3.13 Å apart. Its own record lists doubts.", "r²SCAN": 0.016, "PBEsol": 0.008, "RPBE": 0.022}, {"member": "F (between the sites)", "note": "r²SCAN's are 2.94 Å apart. Its own record lists doubts.", "r²SCAN": 0.326, "PBEsol": 0.288, "RPBE": 0.275}, {"member": "H (between the sites)", "note": "r²SCAN's are 1.04 Å apart.", "r²SCAN": -1.765, "PBEsol": -1.55, "RPBE": -1.464}, {"member": "Mn (in place of Cu)", "note": "r²SCAN's are 3.12 Å apart. Its own record lists doubts.", "r²SCAN": -0.063, "PBEsol": -0.074, "RPBE": -0.053}, {"member": "Mo (in place of Al)", "note": "r²SCAN's are 2.24 Å apart. Its own record lists doubts.", "r²SCAN": -0.744, "PBEsol": -0.592, "RPBE": -0.597}, {"member": "N (between the sites)", "note": "r²SCAN's are 2.65 Å apart.", "r²SCAN": 0.15, "PBEsol": 0.18, "RPBE": 0.196}, {"member": "O (between the sites)", "note": "r²SCAN's are 2.59 Å apart. Its own record lists doubts.", "r²SCAN": 0.378, "PBEsol": 0.394, "RPBE": 0.382}, {"member": "Ru (in place of Cu)", "note": "r²SCAN's are 3.19 Å apart. Its own record lists doubts.", "r²SCAN": 0.008, "PBEsol": 0.005, "RPBE": 0.027}, {"member": "S (between the sites)", "note": "r²SCAN's are 2.84 Å apart. Its own record lists doubts.", "r²SCAN": 0.013, "PBEsol": 0.082, "RPBE": 0.099}, {"member": "Si (in place of Cu)", "note": "r²SCAN's are 3.09 Å apart. Its own record lists doubts.", "r²SCAN": 0.007, "PBEsol": -0.001, "RPBE": -0.004}, {"member": "Ti (in place of Al)", "note": "r²SCAN's are 2.05 Å apart. Its own record lists doubts.", "r²SCAN": -0.043, "PBEsol": 0.03, "RPBE": 0.032}, {"member": "W (in place of Al)", "note": "r²SCAN's are 2.22 Å apart. Its own record lists doubts.", "r²SCAN": -0.823, "PBEsol": -0.675, "RPBE": -0.673}], "agreement": {"margin": 0.02, "all methods": {"on_each_member's_sign": {"agree": 8, "disagree": 1, "too_close_to_tell": 5}, "on_each_pair's_order": {"agree": 74, "disagree": 5, "too_close_to_tell": 12}}, "PBEsol against r²SCAN": {"on_each_member's_sign": {"agree": 8, "disagree": 1, "too_close_to_tell": 5}, "on_each_pair's_order": {"agree": 76, "disagree": 4, "too_close_to_tell": 11}, "mean_difference": 0.0546, "mean_absolute_difference_as_percent_of_the_mean_size": 19.2, "mean_absolute_difference_in_changes_between_members_as_percent_of_their_mean_size": 14.9}, "RPBE against r²SCAN": {"on_each_member's_sign": {"agree": 8, "disagree": 1, "too_close_to_tell": 5}, "on_each_pair's_order": {"agree": 75, "disagree": 3, "too_close_to_tell": 13}, "mean_difference": 0.0631, "mean_absolute_difference_as_percent_of_the_mean_size": 21.5, "mean_absolute_difference_in_changes_between_members_as_percent_of_their_mean_size": 16.8}}}]}